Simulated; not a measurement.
{"formula": "SbO(AsO4)", "space_group": "P2_12_12_1", "property": "point defect", "of": {"defect": "Si on As's site"}, "method": {"name": "HSE06 supercell at one k-point, with the atoms held where r²SCAN left them after a search in PBEsol, and corrected for its size", "program": "VASP 6.6.1, with our DFT code for the band gap and the permittivities, and pydefect 0.10.1 for the correction", "known_error": "Only two deep acceptors' levels were checked, which were 0.06 and 0.13 eV deeper than measured; it binds localised holes less deeply than our study in r²SCAN, by up to 2 eV in the widest gaps."}, "notes": ["Charges from +1 to −1 were calculated, in a supercell of 56 atoms whose images lie 9.8 Å apart. There, at one mean-value k-point, away from Γ, VASP relaxed eleven defect structures with PBEsol, and then, with r²SCAN, the best at each charge that the defect held. A relaxation stops, often at its first step in the second functional, once it is predicted to gain under 4 meV more in the first or 8 meV in the second, and that gain is counted. One that runs out of steps may have up to 50 meV left. The size correction (after Kumagai and Oba) uses a static permittivity of 6.5 to 8.4 by axis.", "Only the nearest neighbours are listed, so longer bonds may be left out.", "The remaining notes are on the crystal's structure and ground state.", "The gap in r²SCAN is typically 20 to 30% too narrow, by our tests."], "caution": "Some of these results are doubtful; see the notes after them.", "values": {"host_band_gap_eV": 3.97, "stable_charges": [0, -1], "further_charges_may_be_stable": true, "transition_levels": [{"charges": "0/-1", "above_valence_band_eV": 0.87, "below_conduction_band_eV": 3.1}]}, "structure": {"cell": {"a": 4.923, "b": 8.789, "c": 9.215}, "sites": [["Sb", "4a", 0.1171, 0.152, 0.3972], ["As", "4a", 0.1069, 0.5291, 0.7879], ["O", "4a", 0.0503, 0.5011, 0.9675], ["O", "4a", 0.0797, 0.8243, 0.0283], ["O", "4a", 0.1778, 0.6123, 0.2454], ["O", "4a", 0.1869, 0.0201, 0.8061], ["O", "4a", 0.2226, 0.706, 0.7494]], "relaxed_in": "r²SCAN", "starting_structure": "a calculated one from the Materials Project"}, "ground_state": {"method": "r²SCAN", "program": "our DFT code", "energy_above_hull_meV_per_atom": 0, "magnetic_order": "none"}, "notes_on_the_results": {"notes": ["VASP then ran HSE06 on two of the defect's structures and on the perfect cell, with the atoms held. Those are the states that were stable in r²SCAN or might become so, and the hybrid hasn't tested any other charge. The valence-band top is the perfect cell's highest level, moved by r²SCAN's step from its k-point to the true top, and the gap of 4.0 eV is HSE06's by our DFT code. These values leave out spin–orbit coupling, which hardly changes the ground state's gap.", "As the Fermi level rises through the gap, the defect's charge goes from 0 to −1. (0/−1) lies 0.87 eV above the valence-band top and 3.10 eV below the conduction-band bottom. No positive state was found to be stable in the gap (but no starting structure put a second hole into the first one's distortion).", "Counting from the valence-band top, the study from r²SCAN's energies, in the same gap, has (0/−1) at 1.53 eV. That study's energy at a charge of 0 isn't plain r²SCAN's, whose self-interaction tends to spread a carrier. The trapped hole's energy is taken from its orbital, as calculated in the same structure without that carrier.", "At a charge of −1, it has 4 O at 1.63 Å, where As had 4 O at 1.69 Å. At a charge of 0, with one unpaired electron and 71% of the atoms' spin on one O, it has 4 O at 1.60 to 1.72 Å, where As had 4 O at 1.69 Å.", "With self-interaction taken out, the study in r²SCAN traps a hole 1.53 eV from the valence-band top, at a charge of 0. Methods can differ by half an eV or more on such a carrier, even on one structure.", "HSE06 often makes so wide a gap too narrow, by a few tenths of an eV or, in the widest, by over 2 eV, so levels may lie further from one edge or both than is given, and one just inside the true gap may be missed.", "The remaining notes are on the crystal's structure and ground state.", "Only estimates put some other structures of this formula higher, so one may still be lower. They rest partly on a stored DFT result in our DFT code's r²SCAN+rVV10, shifted by a fit to the scale of our DFT code's r²SCAN, and partly on a structure that a learned potential relaxed, and DFT didn't."]}, "run_times": {"this_property": ["Our DFT code, r²SCAN single point (28 atoms, 24 k-points): 16 s on 4 vCPUs (AMD EPYC).", "Our DFT code, HSE06 single point with band energies (28 atoms, 45 k-points, bands at 1 k-point): 3.5 min on 16 vCPUs (AMD EPYC).", "Our DFT code, r²SCAN single point with band energies (28 atoms, 54 k-points, bands at 4 k-points): 37 s on 4 vCPUs (AMD EPYC).", "Our DFT code, r²SCAN DFPT Γ-point phonons, permittivity and Born charges with their ground state (28 atoms, 54 k-points, further k-points of its own for the field's response): 2.5 min on 16 vCPUs (AMD EPYC).", "pydefect, finite-size charge corrections, 19 runs: 2 to 4 s each on 4 vCPUs (AMD EPYC), summing to 56 s.", "Its runs, timed or not, include those on the perfect crystal, and the semilocal search for the defect's structures."]}}